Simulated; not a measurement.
{"formula": "Ca2AgSn", "space_group": "P4/mmm", "property": "electric field gradients and quadrupole couplings", "method": {"name": "r²SCAN", "program": "dft", "known_error": "In our tests on 74 crystals, 83 quadrupole couplings of various elements lay typically 10% from the measured ones, and within 25% four times in five, though small ones can be far off."}, "notes": ["The gradients are for atoms at rest. Vzz is the tensor's principal value of largest size. A coupling is the size of eQVzz/h, for the isotope's tabulated quadrupole moment Q (Stone, IAEA, INDC(NDS)-0833, 2021).", "Spin–orbit coupling is left out, which can move the gradients at and beside Sn. In our tests it moved some heavy elements' by next to nothing, and Bi's in Bi₂Se₃ by over half."], "caution": "Some of these results are doubtful; see the notes after them.", "values": {"sites": {"Ca": {"Vzz_1e21_V_per_m2": -1.16, "asymmetry": 0.35, "Vzz_axis": "at right angles to c", "isotope": "43Ca", "quadrupole_coupling_size_MHz": 1.14, "highest_NQR_line_MHz": 0.241}, "Ag": {"Vzz_1e21_V_per_m2": -4.06, "asymmetry": 0.0}, "Sn": {"Vzz_1e21_V_per_m2": 16.0, "asymmetry": 0.0}}}, "structure": {"cell": {"a": 5.411, "c": 3.63}, "sites": [["Ca", "2e", 0, 0.5, 0.5], ["Ag", "1a", 0, 0, 0], ["Sn", "1c", 0.5, 0.5, 0]], "relaxed_in": "r²SCAN", "starting_structure": "a calculated one from the Alexandria database"}, "ground_state": {"method": "r²SCAN", "program": "dft", "energy_above_hull_meV_per_atom": 58, "magnetic_order": "none"}, "notes_on_the_results": {"notes": ["At Ag and Sn, a coarser mesh of k-points may change the gradient by up to a quarter, or by 0.04 × 10²¹ V/m² where it is small.", "The remaining notes are on the crystal's structure and ground state.", "Another structure of this formula, one from the Materials Project in space group Fm-3m, lies 33 meV per atom below the crystal."]}, "run_times": {"this_property": ["r²SCAN single point with electric field gradients (4 atoms, 9,450 k-points): 19 s on 16 vCPUs (Intel Xeon).", "r²SCAN single point with electric field gradients (4 atoms, 3,630 k-points): 17 s on 4 vCPUs (AMD EPYC).", "Together these used 6.2 vCPU-minutes."]}}